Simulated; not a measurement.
{"formula": "HgBeS2", "space_group": "I-42d", "property": "point defect", "of": {"defect": "Li on Be's site"}, "method": {"name": "r²SCAN supercell at one k-point, searched from several starting structures in PBEsol, corrected for its size, and set against HSE06's band edges", "program": "VASP 6.6.1, with our DFT code for the band edges and the permittivity, and pydefect 0.10.1 for the correction", "known_error": "Twenty-four acceptors' levels were 0.26 eV from measured ones on average, and mostly too deep; formation energies were 0.5 eV off for Schottky and Frenkel pairs, nearly all in halides, and a like calculation of neutral oxygen vacancies was 0.8 eV off."}, "notes": ["Charges from +3 to −1 were calculated, in a supercell of 48 atoms whose images lie 10.1 Å apart. There, at one mean-value k-point, away from Γ, VASP relaxed 18 defect structures with PBEsol, and then, with r²SCAN, the best at each charge that the defect held. A relaxation stops, often at its first step in the second functional, once it is predicted to gain under 4 meV more in the first or 8 meV in the second, and that gain is counted. One that runs out of steps may have up to 50 meV left. The size correction (after Kumagai and Oba) uses a static permittivity of 12.8 to 19.1 by axis.", "This Li has no valence electron left to give once the defect's charge is −1, so at +3 the further holes are on the host's atoms. Only the nearest neighbours are listed, so longer bonds may be left out. HSE06 often makes so wide a gap too narrow, by a few tenths of an eV or, in the widest, by over 2 eV, so levels may lie further from one edge or both than is given, and one just inside the true gap may be missed. The edges' error also passes into the formation energies of charged states, and of those with a shallow or localised carrier.", "The remaining notes are on the crystal's structure and ground state.", "The gap in r²SCAN is typically 20 to 30% too narrow, by our tests."], "caution": "Some of these results are doubtful; see the notes after them.", "structure": {"cell": {"a": 5.481, "c": 10.228}, "sites": [["Hg", "4a", 0, 0, 0], ["Be", "4b", 0, 0, 0.5], ["S", "8d", 0.3182, 0.25, 0.125]], "relaxed_in": "r²SCAN", "starting_structure": "a calculated one from the Alexandria database"}, "values": {"host_band_gap_eV": 2.5, "stable_charges": [3, -1], "further_charges_may_be_stable": true, "transition_levels": [{"charges": "+3/-1", "above_valence_band_eV": 0.35, "below_conduction_band_eV": 2.15}], "formation_energy_with_fermi_level_at_valence_band_top_eV": {"+3": 0.1, "+2": 1.13, "+1": 0.84, "-1": 1.49}, "formation_energy_with_fermi_level_in_mid_gap_eV": 0.24, "growth_for_these_energies": {"favours_the_defect": "most", "chemical_potentials_from_elements_at_0_K_eV": {"Li": -2.27, "Be": -2.44}, "in_equilibrium_with": ["the phases into which the crystal would decompose, in its place", "elemental S", "solid BeS from the Materials Project", "solid Li₂S from the Materials Project"]}}, "ground_state": {"method": "r²SCAN", "program": "our DFT code", "energy_above_hull_meV_per_atom": 45, "magnetic_order": "none"}, "notes_on_the_results": {"notes": ["Aligned by the mean electrostatic potential, HSE06's valence-band top lies 0.40 eV below r²SCAN's, and its conduction-band bottom 0.18 eV above r²SCAN's, whose gap is 1.91 eV with the supercell's settings. These values leave out spin–orbit coupling, which hardly changes the ground state's gap. Unless it is said below, a deep level stays put while those edges move, so its depth changes by that edge's shift.", "The level (+3/−1) takes more than one electron at once (negative U), and there the charge +2 lies 0.68 eV higher, +1 lies 0.05 eV higher and 0 lies 0.30 eV higher by a hydrogen-like estimate.", "At a charge of −1, it has 4 S at 2.30 Å, where Be had 4 S at 2.12 Å. At a charge of +3, it has 4 S at 2.32 to 2.77 Å, 1 Be at 2.68 Å and 1 Hg at 2.80 Å, where Be had 4 S at 2.12 Å (of which 1 S is now 2.85 Å away), and lies 1.9 Å off the site, and one S atom has moved 1.5 Å towards the defect's site, and two S have formed a bond of 2.09 Å.", "At a charge of +1 it or the atoms near it can rearrange, but the best such structure that was found misses being stable by 0.05 eV where it comes nearest: it has 3 S at 2.28 to 2.37 Å, where Be had 4 S at 2.12 Å (of which 1 S is now 2.97 Å away), and lies 1.5 Å off the site, and one S atom has moved 1.1 Å off its site, and two S have formed a bond of 2.09 Å.", "These energies put the crystal 45 meV per atom above its competing phases of other formulas, so it is taken as level with them, which narrows the chemical potentials' range or fixes them.", "With the Fermi level less than 1.00 eV below the conduction-band bottom its energy is below zero, so it would form until it had pushed the Fermi level back."]}, "run_times": {"this_property": ["Our DFT code, r²SCAN single point (8 atoms, 75 k-points): 5 s on 4 vCPUs (Intel Xeon).", "Our DFT code, HSE06 single point with band energies (8 atoms, 75 k-points, bands at 1 k-point): 31 s on 16 vCPUs (Intel Xeon).", "Our DFT code, r²SCAN single point with band energies (8 atoms, 147 k-points, bands at 4 k-points): 4 s on 4 vCPUs (AMD EPYC 9R45).", "Our DFT code, r²SCAN DFPT Γ-point phonons, permittivity and Born charges with their ground state (8 atoms, 5×5×5 k-mesh, further k-points of its own for the field's response): 23 s on 16 vCPUs (AMD EPYC).", "Our DFT code, r²SCAN DFPT Γ-point phonons with their ground state (8 atoms, 432 k-points): 28 s on 16 vCPUs (AMD EPYC).", "pydefect, finite-size charge corrections, 19 runs: 1 to 3 s each on 4 vCPUs (AMD EPYC), summing to 36 s.", "Its runs, timed or not, include those on the perfect crystal, and any on an element, but not those behind its hull of competing phases."]}}